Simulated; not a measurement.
{"material": "amorphous SiO₂/largely crystalline HfO₂ with an oxide layer of 75% Mg and 25% Ca", "family": "dipole layers between amorphous silica and largely crystalline hafnia", "design": {"dopant": "Mg", "codopant": "Ca", "share": 25}, "added_cations_1e14_per_cm2": {"Ca": 1.81, "Mg": 5.44}, "method": "Learned potentials made this structure. NEP89 quenched the two films, and PET-MAD relaxed them, and then, with every mass set to 25 u, melted the middle of the stack at 5000 K, held it at 3200 K for 4.5 ps, cooled it to 1400 K in 9 ps and then to 100 K, and relaxed it. r²SCAN at 500 eV (PAW, Γ point, dipole correction) then relaxed it for up to 12 steps, towards 0.12 eV/Å. Atoms tagged 0 stayed where the potentials put them, and those tagged 2 moved as one body. The undoped stacks' and crystalline oxides' values were calculated beforehand in the DFT code, with the same PAW files. A threshold shift is the vacuum step of a blank, which is the same stack with a layer of HfO₂, less this stack's.", "check_against_measurements": "This method missed its check: for six elements, differences between mean shifts were 0.32 V off, where 0.25 was allowed and predicting no change gives 0.44. That supports a large change's direction, and not its size. The other quantities are unchecked. No measured shift was compared for Ca.", "limits": "There is no silicon channel, gate metal or fixed charge, and the layer was put at the interface by hand. The potentials have no explicit long-range electrostatics. PET-MAD's energies favour large dipoles more than r²SCAN's do, so it probably exaggerates differences between layers. The slab's free faces can set its gap. The melt's height is fixed by an assumed volume for each oxide, which the added thickness mostly repeats.", "note": "This is one small glass. Its step scatters from glass to glass by 0.6 to 1.2 V, depending on the layer, so only the mean of many is a prediction. A state's shares are as the DFT code divides it among the atoms, and another division would give other shares.", "zero_of_the_shifts": "The blank only adds HfO₂ to HfO₂, which should shift nothing, yet its vacuum step lies 0.26 ± 0.05 V from that of the stack with no layer, for an unknown cause. So the zero of these shifts is unsure by about that much, and those from the blank were mostly more negative than the measured ones.", "threshold_shift_of_all_cells_V": {"mean": -0.391, "standard_error": 0.074, "cells": 128, "mean_from_the_stack_with_no_layer": -0.126}, "r2SCAN": {"vacuum_step_hafnia_less_silica_eV": -1.388, "slab_gap_eV": 3.387, "highest_filled_state_shares": {"Si": 0.03, "O": 0.94, "Hf": 0.01, "Mg": 0.02, "Ca": 0.0}, "lowest_empty_state_shares": {"Si": 0.01, "O": 0.46, "Hf": 0.53, "Mg": 0.0, "Ca": 0.0}, "threshold_shift_V": -0.138, "largest_force_left_eV_per_angstrom": 0.119, "dopants": {"Ca": {"effective_coordination_number": 4.65, "oxygen_bond_angstrom": 2.339, "share_of_its_oxygens_on_Si": 0.55, "share_of_its_oxygens_on_Hf": 0.64}, "Mg": {"effective_coordination_number": 4.15, "oxygen_bond_angstrom": 2.005, "share_of_its_oxygens_on_Si": 0.47, "share_of_its_oxygens_on_Hf": 0.63}}, "Si_O_Si_bridges": 40, "oxygens_on_one_Si": 16, "O_O_bonds": 0}, "structure_from_the_learned_potentials": {"cell_angstrom": [10.5, 10.5, 28.0], "elements": "Si Si O O Si O Si O Si Si O O O O O O Si O O Si O O Si O O O O O Si O O O O Si O O Si Si O O Si O Si Si O O Si Si O O O O O O Si O O O O O O O Si O O Si O Si Si O O Si O O O Hf Hf O Hf Hf O Hf Hf O O O O O O Hf O O O O O O O O O Hf Hf O O O Hf Hf O O O Hf O O O O Hf O Hf O O Hf Hf O Hf Hf Hf Hf O O O O O Hf O Hf O O O O O Hf O O O Hf Mg Ca Mg O O O O Mg Ca O Mg O Mg O Mg O", "tags": "1010111100011110001000011011000000011001111000111010100111000110000100011122122211121221221112212221211211121222212111221211212111222211212111221111111111111111", "positions_angstrom": [[9.154, 2.615, 15.303], [3.743, 7.962, 6.095], [6.176, 8.438, 12.53], [6.683, 7.696, 7.99], [8.249, 7.379, 15.639], [1.348, 7.939, 9.362], [4.199, 1.777, 13.878], [2.715, 5.621, 9.166], [7.82, 4.75, 7.148], [2.595, 2.684, 7.424], [5.491, 1.182, 6.261], [1.672, 9.771, 12.065], [5.244, 2.054, 15.099], [4.868, 2.549, 12.595], [6.076, 9.839, 10.242], [7.615, 5.301, 8.666], [2.109, 6.927, 8.404], [10.08, 1.79, 8.26], [3.973, 8.814, 11.19], [6.416, 6.373, 8.874], [4.412, 10.348, 8.223], [3.906, 3.559, 7.743], [4.159, 0.345, 6.687], [3.863, 0.15, 13.462], [1.151, 0.695, 17.696], [9.396, 4.462, 6.984], [2.516, 3.159, 11.73], [4.259, 1.343, 10.444], [6.806, 7.455, 6.378], [1.114, 6.364, 7.272], [6.284, 1.548, 8.758], [2.072, 2.208, 8.86], [2.573, 7.153, 5.243], [4.028, 4.717, 8.864], [5.128, 5.672, 8.211], [10.484, 3.705, 10.05], [10.225, 7.881, 9.469], [6.64, 1.864, 7.192], [7.368, 5.939, 6.122], [8.747, 1.046, 15.025], [9.837, 4.968, 10.94], [2.238, 5.111, 14.673], [0.179, 10.206, 11.468], [9.496, 8.738, 6.45], [3.752, 9.564, 5.795], [1.523, 3.654, 6.751], [3.181, 9.368, 12.484], [0.522, 2.251, 9.506], [4.511, 4.0, 10.25], [0.493, 5.216, 5.055], [5.985, 7.06, 10.306], [6.892, 3.44, 6.915], [8.104, 3.695, 14.695], [9.544, 8.254, 8.011], [1.056, 6.641, 5.68], [9.911, 6.394, 10.063], [9.955, 9.099, 10.506], [0.399, 1.119, 10.678], [3.296, 7.754, 7.659], [2.926, 1.389, 6.534], [8.011, 1.134, 6.795], [7.21, 7.576, 16.976], [3.991, 2.779, 11.196], [10.473, 7.84, 5.498], [5.292, 7.533, 5.762], [9.605, 1.288, 6.766], [10.063, 10.273, 6.385], [5.246, 0.509, 9.45], [0.107, 3.94, 6.047], [7.954, 8.522, 5.908], [10.096, 2.412, 5.658], [5.592, 8.478, 11.04], [9.645, 7.704, 18.202], [6.32, 0.393, 17.284], [1.946, 4.017, 21.128], [8.665, 0.516, 22.51], [2.541, 4.027, 18.858], [4.664, 7.522, 20.935], [3.418, 0.518, 22.52], [6.079, 2.268, 21.409], [3.904, 9.074, 18.777], [1.521, 3.857, 13.365], [9.989, 1.442, 18.516], [9.916, 4.021, 20.924], [0.992, 2.507, 19.386], [9.915, 0.519, 20.928], [4.714, 2.272, 22.886], [5.608, 9.173, 15.304], [4.664, 0.522, 20.932], [0.832, 5.768, 21.41], [6.381, 5.852, 19.3], [3.316, 8.253, 13.666], [6.42, 3.669, 17.035], [9.913, 7.52, 20.925], [1.945, 7.52, 21.13], [3.556, 2.132, 18.854], [9.963, 2.271, 22.884], [7.523, 9.269, 22.934], [7.522, 5.764, 22.939], [5.524, 9.041, 17.398], [6.079, 9.268, 21.412], [2.736, 2.324, 14.252], [3.905, 7.745, 16.504], [2.272, 2.269, 22.945], [0.009, 5.936, 17.566], [5.144, 2.067, 17.422], [1.234, 5.785, 19.393], [2.273, 9.269, 22.944], [6.592, 8.87, 19.153], [3.417, 7.519, 22.522], [7.194, 0.518, 21.118], [4.664, 4.026, 20.934], [1.944, 0.519, 21.132], [1.385, 9.216, 19.323], [0.832, 2.268, 21.413], [1.299, 4.335, 17.31], [7.904, 7.353, 18.994], [8.824, 5.29, 18.555], [9.964, 9.265, 22.884], [8.668, 7.515, 22.511], [7.191, 4.159, 18.766], [7.521, 2.266, 22.933], [2.777, 0.261, 18.896], [2.634, 7.425, 18.963], [0.831, 9.268, 21.413], [3.288, 9.32, 15.398], [7.195, 4.019, 21.119], [0.272, 5.032, 12.335], [3.709, 3.639, 16.909], [1.527, 7.313, 17.31], [7.191, 7.516, 21.126], [3.417, 4.018, 22.521], [9.963, 5.766, 22.881], [8.667, 4.016, 22.509], [8.712, 8.935, 15.298], [9.25, 10.288, 17.912], [4.714, 5.769, 22.896], [3.717, 0.304, 16.907], [2.271, 5.769, 22.941], [3.469, 5.585, 16.164], [9.491, 6.346, 15.856], [9.355, 2.6, 16.991], [4.716, 9.271, 22.89], [6.077, 5.766, 21.417], [8.02, 10.456, 16.49], [7.452, 9.974, 13.466], [5.58, 7.409, 14.203], [9.692, 10.302, 12.737], [7.497, 6.746, 14.352], [8.396, 4.823, 11.6], [6.267, 2.412, 19.239], [10.231, 10.078, 14.559], [1.824, 2.349, 16.236], [3.603, 5.74, 18.39], [6.167, 3.936, 15.123], [0.134, 2.918, 14.642], [0.368, 9.124, 17.505], [1.332, 9.629, 15.531], [8.562, 5.24, 13.477], [5.051, 5.578, 15.041]]}, "structure_after_r2SCAN": {"cell_angstrom": [10.5, 10.5, 28.0], "elements": "Si Si O O Si O Si O Si Si O O O O O O Si O O Si O O Si O O O O O Si O O O O Si O O Si Si O O Si O Si Si O O Si Si O O O O O O Si O O O O O O O Si O O Si O Si Si O O Si O O O Hf Hf O Hf Hf O Hf Hf O O O O O O Hf O O O O O O O O O Hf Hf O O O Hf Hf O O O Hf O O O O Hf O Hf O O Hf Hf O Hf Hf Hf Hf O O O O O Hf O Hf O O O O O Hf O O O Hf Mg Ca Mg O O O O Mg Ca O Mg O Mg O Mg O", "tags": "1010111100011110001000011011000000011001111000111010100111000110000100011122122211121221221112212221211211121222212111221211212111222211212111221111111111111111", "positions_angstrom": [[9.26, 2.507, 15.255], [3.743, 7.962, 6.095], [6.246, 8.455, 12.443], [6.683, 7.696, 7.99], [8.456, 7.241, 15.352], [1.349, 7.934, 9.364], [4.286, 1.661, 13.714], [2.716, 5.619, 9.167], [7.82, 4.75, 7.148], [2.595, 2.684, 7.424], [5.491, 1.182, 6.261], [1.693, 9.74, 11.949], [5.402, 1.872, 14.875], [4.918, 2.537, 12.482], [6.126, 9.852, 10.204], [7.615, 5.301, 8.666], [2.109, 6.927, 8.404], [10.08, 1.79, 8.26], [4.012, 8.778, 11.068], [6.416, 6.373, 8.874], [4.412, 10.348, 8.223], [3.906, 3.559, 7.743], [4.159, 0.345, 6.687], [3.955, 0.051, 13.294], [1.297, 0.491, 17.536], [9.396, 4.462, 6.984], [2.522, 3.135, 11.604], [4.244, 1.317, 10.398], [6.806, 7.455, 6.378], [1.114, 6.364, 7.272], [6.284, 1.548, 8.758], [2.072, 2.208, 8.86], [2.573, 7.153, 5.243], [4.028, 4.717, 8.864], [5.128, 5.672, 8.211], [10.499, 3.709, 9.989], [10.224, 7.863, 9.455], [6.64, 1.864, 7.192], [7.368, 5.939, 6.122], [8.883, 0.944, 14.956], [9.819, 4.93, 10.889], [2.369, 5.052, 14.412], [0.2, 10.202, 11.384], [9.496, 8.738, 6.45], [3.752, 9.564, 5.795], [1.523, 3.654, 6.751], [3.198, 9.313, 12.355], [0.534, 2.257, 9.482], [4.558, 4.002, 10.224], [0.493, 5.216, 5.055], [6.013, 7.045, 10.301], [6.892, 3.44, 6.915], [8.252, 3.57, 14.567], [9.544, 8.254, 8.011], [1.056, 6.641, 5.68], [9.919, 6.381, 10.056], [9.94, 9.097, 10.46], [0.418, 1.126, 10.641], [3.296, 7.754, 7.659], [2.926, 1.389, 6.534], [8.011, 1.134, 6.795], [7.457, 7.41, 16.706], [4.011, 2.766, 11.119], [10.473, 7.84, 5.498], [5.292, 7.533, 5.762], [9.605, 1.288, 6.766], [10.063, 10.273, 6.385], [5.258, 0.501, 9.431], [0.107, 3.94, 6.047], [7.954, 8.522, 5.908], [10.096, 2.412, 5.658], [5.635, 8.485, 10.974], [9.944, 7.54, 17.799], [6.467, 0.186, 17.003], [2.302, 3.837, 20.777], [9.022, 0.336, 22.159], [2.792, 3.845, 18.548], [5.02, 7.342, 20.583], [3.775, 0.338, 22.168], [6.436, 2.088, 21.058], [4.207, 8.967, 18.594], [1.563, 3.752, 13.266], [10.161, 1.223, 18.404], [10.273, 3.84, 20.572], [1.258, 2.359, 19.039], [10.272, 0.339, 20.576], [5.071, 2.092, 22.535], [5.653, 8.945, 15.103], [5.021, 0.342, 20.58], [1.189, 5.588, 21.058], [6.749, 5.641, 18.958], [3.294, 8.159, 13.494], [6.575, 3.543, 16.734], [10.27, 7.34, 20.573], [2.301, 7.34, 20.778], [3.845, 1.972, 18.607], [10.319, 2.091, 22.532], [7.879, 9.089, 22.582], [7.878, 5.584, 22.587], [5.774, 8.814, 17.198], [6.436, 9.088, 21.06], [2.826, 2.215, 14.076], [4.105, 7.579, 16.503], [2.628, 2.089, 22.594], [0.277, 5.76, 17.176], [5.374, 1.916, 17.147], [1.511, 5.645, 19.026], [2.63, 9.089, 22.593], [6.934, 8.705, 18.87], [3.774, 7.338, 22.17], [7.551, 0.338, 20.767], [5.021, 3.846, 20.583], [2.301, 0.338, 20.78], [1.679, 8.979, 18.972], [1.188, 2.088, 21.062], [1.577, 4.181, 16.964], [8.241, 7.15, 18.68], [9.139, 5.173, 18.221], [10.32, 9.085, 22.533], [9.025, 7.335, 22.159], [7.556, 3.939, 18.367], [7.878, 2.086, 22.581], [3.037, 0.109, 18.618], [2.951, 7.266, 18.535], [1.187, 9.088, 21.061], [3.444, 9.101, 15.257], [7.551, 3.838, 20.768], [0.23, 4.939, 12.319], [3.903, 3.442, 16.616], [1.817, 7.067, 16.867], [7.548, 7.336, 20.775], [3.774, 3.838, 22.169], [10.32, 5.586, 22.53], [9.024, 3.836, 22.157], [8.874, 8.808, 15.048], [9.451, 10.11, 17.718], [5.071, 5.589, 22.544], [3.826, 0.184, 16.635], [2.628, 5.589, 22.589], [3.599, 5.396, 15.94], [9.697, 6.175, 15.468], [9.36, 2.515, 16.971], [5.073, 9.091, 22.539], [6.434, 5.586, 21.066], [8.214, 10.263, 16.339], [7.524, 10.0, 13.349], [5.78, 7.228, 13.967], [9.728, 10.328, 12.648], [7.645, 6.615, 14.11], [8.382, 4.758, 11.527], [6.631, 2.216, 18.897], [10.373, 10.002, 14.401], [2.005, 2.066, 16.071], [3.892, 5.521, 18.13], [6.288, 3.81, 14.819], [0.257, 2.795, 14.628], [0.607, 9.005, 17.215], [1.486, 9.552, 15.35], [8.81, 5.127, 13.405], [5.164, 5.451, 14.786]]}, "run_times": ["melt and quench of 2 cells with the learned potential PET-MAD, 64 runs (160 atoms): 2,763 to 6,867 s each on 4 vCPUs (AMD EPYC).", "r²SCAN relaxation, 128 runs (160 atoms): 96 to 1,149 s each on 16 vCPUs (AMD EPYC, Intel Xeon).", "HSE06 single point, 4 runs (160 atoms): 396 to 776 s each on 16 vCPUs (AMD EPYC, Intel Xeon)."]}